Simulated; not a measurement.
{"material": "amorphous P₀.₆Ga₀.₄O₂.₁ on 4H-SiC", "family": "amorphous insulators on GaN and silicon carbide", "design": {"channel": "4H-SiC", "host": "P", "guest": "Ga", "share": 0.4, "nitrogen": 0}, "what": "one periodic stack of amorphous P₀.₆Ga₀.₄O₂.₁ and 4H-SiC(0001), with two interfaces", "formula": "Ga14C120H24O83P20Si120", "method": "Quenched from the melt with the learned potential PET-MAD, and partly relaxed in r²SCAN with the channel's inner planes held. The barriers use this stack's line-up, HSE06 edges for the channel, and dielectric-dependent PBE0 edges for the vibrating glass. The channel is two mirrored halves, whose backs are capped with hydrogen and face each other across a gap.", "check_against_measurements": {"summary": "Barriers for holes were compared with 18 photoemission values from three groups, mostly of simple oxides on GaN. A change of insulator within one group's values was 0.63 eV off, against 1.03 eV for predicting no change, but among the metal oxides alone it was hardly better than predicting no change. Barriers for electrons failed the same check (1.6 eV off, no better than no change), and oxynitrides, the interface's own dipole and the other properties are unchecked.", "properties": {"barrier for holes": {"bar": "missed, with an error in a change of 0.63 eV, where 0.5 was allowed and predicting no change gives 1.03", "least_change_taken_as_resolved": "0.65 eV"}}, "failed": {"barrier for electrons": "an error in a change of 1.63 eV, against a bar of 0.50 and 1.60 for predicting no change"}}, "known_limit": "Against 12 measured cases on GaN and SiC, ten of this method's conduction edges were within about 0.8 eV, as often high as low. MgO's was about 3 eV too low, and that of an oxide of Al and Ti 1.5 eV too high. So a change in the barrier for electrons between insulators was no better than predicting none.", "caveats": ["By our own rule, a cell is partly crystallised if its cations' strongest Bragg peak is over half a perfect crystal's. Glassy ones have 0.15 to 0.4 of it, and some lie between.", "The hybrid's gaps of these glasses can miss those of real films by about 2 eV either way. Silica's is 9.9 eV against a measured 8.9 (Afanas'ev and Stesmans, 2000), and MgO's barriers on GaN are 2.3 eV for holes and 0.1 for electrons, against a measured 1.2 and 2.8 (Supardan and colleagues, 2019)."], "quench_ps": 14.1, "partly_crystallised": false, "strongest_bragg_peak_of_the_cations": 0.335, "barriers_ev": {"electrons": 2.87, "holes": 2.302}, "r2scan_gap_at_one_k_point_ev": 2.186, "largest_force_left_ev_angstrom": 0.051, "structure_from_learned_potential": {"lattice_angstrom": [[9.228, 5.328, 0.0], [-9.228, 5.328, 0.0], [0.0, 0.0, 47.14]], "sites_fractional": [["Si", 0.9976, 0.5001, 0.579], ["Si", 0.1651, 0.8344, 0.58], ["Si", 0.0007, 0.0001, 0.5815], ["Si", 0.166, 0.3311, 0.5793], ["Si", 0.3235, 0.6523, 0.5831], ["Si", 0.3346, 0.1649, 0.5821], ["Si", 0.5102, 0.5137, 0.5827], ["Si", 0.6684, 0.8345, 0.5816], ["Si", 0.4978, 0.0035, 0.5821], ["Si", 0.6741, 0.3396, 0.5806], ["Si", 0.8404, 0.6753, 0.5816], ["Si", 0.8345, 0.1731, 0.5816], ["C", 0.1668, 0.666, 0.5685], ["C", 0.3337, 0.0007, 0.5675], ["C", 0.1694, 0.1666, 0.5683], ["C", 0.3363, 0.4984, 0.568], ["C", 0.4944, 0.8298, 0.5713], ["C", 0.5031, 0.3381, 0.5708], ["C", 0.6717, 0.6724, 0.5672], ["C", 0.8327, 0.0044, 0.5691], ["C", 0.6662, 0.1678, 0.5681], ["C", 0.8348, 0.5048, 0.5668], ["C", 0.0036, 0.8374, 0.5665], ["C", 0.0005, 0.3342, 0.5668], ["Si", 0.1669, 0.6665, 0.5279], ["Si", 0.3332, 0.0002, 0.5277], ["Si", 0.1673, 0.1661, 0.528], ["Si", 0.3345, 0.5002, 0.5279], ["Si", 0.4984, 0.8322, 0.529], ["Si", 0.5005, 0.3346, 0.5288], ["Si", 0.6677, 0.6676, 0.5278], ["Si", 0.833, 0.0007, 0.5284], ["Si", 0.6666, 0.1666, 0.5279], ["Si", 0.8334, 0.5011, 0.5274], ["Si", 0.0004, 0.834, 0.5275], ["Si", 0.9995, 0.3329, 0.5273], ["C", 0.1667, 0.5, 0.5147], ["C", 0.3333, 0.8333, 0.5147], ["C", 0.1667, 1.0, 0.5147], ["C", 0.3333, 0.3333, 0.5147], ["C", 0.5, 0.6667, 0.5147], ["C", 0.5, 0.1667, 0.5147], ["C", 0.6667, 0.5, 0.5147], ["C", 0.8333, 0.8333, 0.5147], ["C", 0.6667, 1.0, 0.5147], ["C", 0.8333, 0.3333, 0.5147], ["C", 0.0, 0.6667, 0.5147], ["C", 0.0, 0.1667, 0.5147], ["Si", 0.1667, 0.5, 0.4745], ["Si", 0.3333, 0.8333, 0.4745], ["Si", 0.1667, 1.0, 0.4745], ["Si", 0.3333, 0.3333, 0.4745], ["Si", 0.5, 0.6667, 0.4745], ["Si", 0.5, 0.1667, 0.4745], ["Si", 0.6667, 0.5, 0.4745], ["Si", 0.8333, 0.8333, 0.4745], ["Si", 0.6667, 1.0, 0.4745], ["Si", 0.8333, 0.3333, 0.4745], ["Si", 0.0, 0.6667, 0.4745], ["Si", 0.0, 0.1667, 0.4745], ["C", 0.1667, 0.6667, 0.4611], ["C", 0.3333, 0.0, 0.4611], ["C", 0.1667, 0.1667, 0.4611], ["C", 0.3333, 0.5, 0.4611], ["C", 0.5, 0.8333, 0.4611], ["C", 0.5, 0.3333, 0.4611], ["C", 0.6667, 0.6667, 0.4611], ["C", 0.8333, 0.0, 0.4611], ["C", 0.6667, 0.1667, 0.4611], ["C", 0.8333, 0.5, 0.4611], ["C", 0.0, 0.8333, 0.4611], ["C", 0.0, 0.3333, 0.4611], ["Si", 0.1667, 0.6667, 0.4211], ["Si", 0.3333, 0.0, 0.4211], ["Si", 0.1667, 0.1667, 0.4211], ["Si", 0.3333, 0.5, 0.4211], ["Si", 0.5, 0.8333, 0.4211], ["Si", 0.5, 0.3333, 0.4211], ["Si", 0.6667, 0.6667, 0.4211], ["Si", 0.8333, 0.0, 0.4211], ["Si", 0.6667, 0.1667, 0.4211], ["Si", 0.8333, 0.5, 0.4211], ["Si", 0.0, 0.8333, 0.4211], ["Si", 0.0, 0.3333, 0.4211], ["C", 1.0, 0.5, 0.4079], ["C", 0.1667, 0.8333, 0.4079], ["C", 0.0, 0.0, 0.4079], ["C", 0.1667, 0.3333, 0.4079], ["C", 0.3333, 0.6667, 0.4079], ["C", 0.3333, 0.1667, 0.4079], ["C", 0.5, 0.5, 0.4079], ["C", 0.6667, 0.8333, 0.4079], ["C", 0.5, 1.0, 0.4079], ["C", 0.6667, 0.3333, 0.4079], ["C", 0.8333, 0.6667, 0.4079], ["C", 0.8333, 0.1667, 0.4079], ["Si", 1.0, 0.5, 0.3677], ["Si", 0.1667, 0.8333, 0.3677], ["Si", 0.0, 0.0, 0.3677], ["Si", 0.1667, 0.3333, 0.3677], ["Si", 0.3333, 0.6667, 0.3677], ["Si", 0.3333, 0.1667, 0.3677], ["Si", 0.5, 0.5, 0.3677], ["Si", 0.6667, 0.8333, 0.3677], ["Si", 0.5, 1.0, 0.3677], ["Si", 0.6667, 0.3333, 0.3677], ["Si", 0.8333, 0.6667, 0.3677], ["Si", 0.8333, 0.1667, 0.3677], ["C", 0.1667, 0.6667, 0.3543], ["C", 0.3333, 0.0, 0.3543], ["C", 0.1667, 0.1667, 0.3543], ["C", 0.3333, 0.5, 0.3543], ["C", 0.5, 0.8333, 0.3543], ["C", 0.5, 0.3333, 0.3543], ["C", 0.6667, 0.6667, 0.3543], ["C", 0.8333, 0.0, 0.3543], ["C", 0.6667, 0.1667, 0.3543], ["C", 0.8333, 0.5, 0.3543], ["C", 0.0, 0.8333, 0.3543], ["C", 0.0, 0.3333, 0.3543], ["H", 0.1667, 0.6667, 0.3316], ["H", 0.3333, 0.0, 0.3316], ["H", 0.1667, 0.1667, 0.3316], ["H", 0.3333, 0.5, 0.3316], ["H", 0.5, 0.8333, 0.3316], ["H", 0.5, 0.3333, 0.3316], ["H", 0.6667, 0.6667, 0.3316], ["H", 0.8333, 0.0, 0.3316], ["H", 0.6667, 0.1667, 0.3316], ["H", 0.8333, 0.5, 0.3316], ["H", 0.0, 0.8333, 0.3316], ["H", 0.0, 0.3333, 0.3316], ["Si", 0.9954, 0.5001, 0.0019], ["Si", 0.1707, 0.8459, 0.9994], ["Si", 0.9936, 0.9988, 1.0], ["Si", 0.1642, 0.3342, 0.9994], ["Si", 0.3293, 0.6651, 0.9991], ["Si", 0.3333, 0.1666, 0.0001], ["Si", 0.5, 0.5041, 0.9984], ["Si", 0.667, 0.8328, 0.9987], ["Si", 0.504, 0.0009, 0.0011], ["Si", 0.6679, 0.336, 0.0014], ["Si", 0.8348, 0.6657, 0.0016], ["Si", 0.8314, 0.1682, 0.0006], ["C", 0.1649, 0.6714, 0.0113], ["C", 0.3364, 0.0032, 0.0139], ["C", 0.1652, 0.1667, 0.0124], ["C", 0.3321, 0.5007, 0.0125], ["C", 0.4981, 0.8296, 0.0127], ["C", 0.4991, 0.3358, 0.012], ["C", 0.668, 0.6673, 0.0128], ["C", 0.8291, 0.0001, 0.0134], ["C", 0.6668, 0.1697, 0.0141], ["C", 0.8326, 0.5005, 0.0153], ["C", 0.0005, 0.8347, 0.0132], ["C", 1.0, 0.336, 0.0139], ["Si", 0.1668, 0.668, 0.053], ["Si", 0.3336, 0.0006, 0.0537], ["Si", 0.1664, 0.1668, 0.053], ["Si", 0.3334, 0.5004, 0.0529], ["Si", 0.4997, 0.832, 0.0531], ["Si", 0.4995, 0.3338, 0.053], ["Si", 0.6667, 0.6669, 0.0532], ["Si", 0.8322, 0.9997, 0.0533], ["Si", 0.6668, 0.1673, 0.0538], ["Si", 0.8331, 0.4998, 0.0545], ["Si", 0.0003, 0.8337, 0.0534], ["Si", 0.0001, 0.3337, 0.0537], ["C", 0.1667, 0.5, 0.0667], ["C", 0.3333, 0.8333, 0.0667], ["C", 0.1667, 1.0, 0.0667], ["C", 0.3333, 0.3333, 0.0667], ["C", 0.5, 0.6667, 0.0667], ["C", 0.5, 0.1667, 0.0667], ["C", 0.6667, 0.5, 0.0667], ["C", 0.8333, 0.8333, 0.0667], ["C", 0.6667, 1.0, 0.0667], ["C", 0.8333, 0.3333, 0.0667], ["C", 0.0, 0.6667, 0.0667], ["C", 0.0, 0.1667, 0.0667], ["Si", 0.1667, 0.5, 0.1068], ["Si", 0.3333, 0.8333, 0.1068], ["Si", 0.1667, 1.0, 0.1068], ["Si", 0.3333, 0.3333, 0.1068], ["Si", 0.5, 0.6667, 0.1068], ["Si", 0.5, 0.1667, 0.1068], ["Si", 0.6667, 0.5, 0.1068], ["Si", 0.8333, 0.8333, 0.1068], ["Si", 0.6667, 1.0, 0.1068], ["Si", 0.8333, 0.3333, 0.1068], ["Si", 0.0, 0.6667, 0.1068], ["Si", 0.0, 0.1667, 0.1068], ["C", 0.1667, 0.6667, 0.1202], ["C", 0.3333, 0.0, 0.1202], ["C", 0.1667, 0.1667, 0.1202], ["C", 0.3333, 0.5, 0.1202], ["C", 0.5, 0.8333, 0.1202], ["C", 0.5, 0.3333, 0.1202], ["C", 0.6667, 0.6667, 0.1202], ["C", 0.8333, 0.0, 0.1202], ["C", 0.6667, 0.1667, 0.1202], ["C", 0.8333, 0.5, 0.1202], ["C", 0.0, 0.8333, 0.1202], ["C", 0.0, 0.3333, 0.1202], ["Si", 0.1667, 0.6667, 0.1602], ["Si", 0.3333, 0.0, 0.1602], ["Si", 0.1667, 0.1667, 0.1602], ["Si", 0.3333, 0.5, 0.1602], ["Si", 0.5, 0.8333, 0.1602], ["Si", 0.5, 0.3333, 0.1602], ["Si", 0.6667, 0.6667, 0.1602], ["Si", 0.8333, 0.0, 0.1602], ["Si", 0.6667, 0.1667, 0.1602], ["Si", 0.8333, 0.5, 0.1602], ["Si", 0.0, 0.8333, 0.1602], ["Si", 0.0, 0.3333, 0.1602], ["C", 1.0, 0.5, 0.1735], ["C", 0.1667, 0.8333, 0.1735], ["C", 0.0, 0.0, 0.1735], ["C", 0.1667, 0.3333, 0.1735], ["C", 0.3333, 0.6667, 0.1735], ["C", 0.3333, 0.1667, 0.1735], ["C", 0.5, 0.5, 0.1735], ["C", 0.6667, 0.8333, 0.1735], ["C", 0.5, 1.0, 0.1735], ["C", 0.6667, 0.3333, 0.1735], ["C", 0.8333, 0.6667, 0.1735], ["C", 0.8333, 0.1667, 0.1735], ["Si", 1.0, 0.5, 0.2136], ["Si", 0.1667, 0.8333, 0.2136], ["Si", 0.0, 0.0, 0.2136], ["Si", 0.1667, 0.3333, 0.2136], ["Si", 0.3333, 0.6667, 0.2136], ["Si", 0.3333, 0.1667, 0.2136], ["Si", 0.5, 0.5, 0.2136], ["Si", 0.6667, 0.8333, 0.2136], ["Si", 0.5, 1.0, 0.2136], ["Si", 0.6667, 0.3333, 0.2136], ["Si", 0.8333, 0.6667, 0.2136], ["Si", 0.8333, 0.1667, 0.2136], ["C", 0.1667, 0.6667, 0.227], ["C", 0.3333, 0.0, 0.227], ["C", 0.1667, 0.1667, 0.227], ["C", 0.3333, 0.5, 0.227], ["C", 0.5, 0.8333, 0.227], ["C", 0.5, 0.3333, 0.227], ["C", 0.6667, 0.6667, 0.227], ["C", 0.8333, 0.0, 0.227], ["C", 0.6667, 0.1667, 0.227], ["C", 0.8333, 0.5, 0.227], ["C", 0.0, 0.8333, 0.227], ["C", 0.0, 0.3333, 0.227], ["H", 0.1667, 0.6667, 0.2497], ["H", 0.3333, 0.0, 0.2497], ["H", 0.1667, 0.1667, 0.2497], ["H", 0.3333, 0.5, 0.2497], ["H", 0.5, 0.8333, 0.2497], ["H", 0.5, 0.3333, 0.2497], ["H", 0.6667, 0.6667, 0.2497], ["H", 0.8333, 0.0, 0.2497], ["H", 0.6667, 0.1667, 0.2497], ["H", 0.8333, 0.5, 0.2497], ["H", 0.0, 0.8333, 0.2497], ["H", 0.0, 0.3333, 0.2497], ["O", 0.4714, 0.6999, 0.6536], ["O", 0.8606, 0.3775, 0.66], ["O", 0.4251, 0.6447, 0.8692], ["P", 0.4873, 0.9323, 0.7217], ["O", 0.2334, 0.5959, 0.8095], ["P", 0.2656, 0.0217, 0.9436], ["O", 0.91, 0.8921, 0.7084], ["O", 0.1792, 0.3157, 0.8655], ["Ga", 0.5266, 0.9858, 0.9307], ["O", 0.1227, 0.5684, 0.7126], ["O", 0.894, 0.7278, 0.8566], ["O", 0.8453, 0.1611, 0.8691], ["Ga", 0.9922, 0.3227, 0.9486], ["O", 0.8348, 0.1798, 0.9666], ["Ga", 0.8903, 0.8549, 0.6409], ["O", 0.9665, 0.4883, 0.9652], ["Ga", 0.0098, 0.1718, 0.853], ["O", 0.7156, 0.6166, 0.8092], ["P", 0.0896, 0.5405, 0.8238], ["O", 0.1271, 0.4364, 0.6604], ["P", 0.1616, 0.832, 0.6476], ["O", 0.3947, 0.7593, 0.7124], ["O", 0.5769, 0.6047, 0.9061], ["O", 0.2796, 0.5905, 0.6171], ["O", 0.8571, 0.6928, 0.6148], ["O", 0.312, 0.6492, 0.9638], ["O", 0.1347, 0.0134, 0.754], ["P", 0.5266, 0.4247, 0.7451], ["O", 0.6689, 0.2571, 0.8071], ["O", 0.5295, 0.5567, 0.6167], ["O", 0.7024, 0.7954, 0.8686], ["O", 0.9707, 0.9874, 0.8647], ["O", 0.8435, 0.6405, 0.9663], ["P", 0.8715, 0.834, 0.8739], ["Ga", 0.2115, 0.3447, 0.6858], ["Ga", 0.9114, 0.7133, 0.8178], ["O", 0.46, 0.5744, 0.813], ["O", 0.5565, 0.0171, 0.6964], ["O", 0.6678, 0.825, 0.9639], ["Ga", 0.5564, 0.6704, 0.9412], ["O", 0.8856, 0.005, 0.6638], ["O", 0.8711, 0.1055, 0.7122], ["O", 0.0095, 0.8804, 0.7984], ["O", 0.5295, 0.2146, 0.656], ["O", 0.3284, 0.4052, 0.6524], ["P", 0.9397, 0.0343, 0.6941], ["P", 0.2903, 0.6722, 0.9308], ["O", 0.3139, 0.9647, 0.6556], ["Ga", 0.0064, 0.5504, 0.6814], ["O", 0.194, 0.7281, 0.9243], ["P", 0.8442, 0.353, 0.6289], ["O", 0.6733, 0.1113, 0.9086], ["O", 0.6211, 0.3879, 0.7671], ["Ga", 0.2258, 0.494, 0.8761], ["Ga", 0.3319, 0.0951, 0.7485], ["O", 0.1509, 0.6958, 0.659], ["O", 0.3064, 0.489, 0.7115], ["P", 0.2733, 0.6062, 0.7228], ["O", 0.3679, 0.9544, 0.7361], ["O", 0.8763, 0.5925, 0.6938], ["Ga", 0.3141, 0.5154, 0.7835], ["P", 0.2319, 0.4519, 0.6364], ["O", 0.3343, 0.1547, 0.9646], ["P", 0.5627, 0.6439, 0.8757], ["O", 0.5754, 0.5325, 0.8555], ["P", 0.8308, 0.1586, 0.901], ["O", 0.5947, 0.9421, 0.7459], ["O", 0.0011, 0.9996, 0.6149], ["O", 0.2811, 0.6127, 0.7549], ["O", 0.8712, 0.0552, 0.9156], ["O", 0.1082, 0.1534, 0.6941], ["O", 0.0097, 0.6178, 0.815], ["O", 0.6721, 0.8286, 0.6164], ["O", 0.3393, 0.1432, 0.6169], ["O", 0.427, 0.2779, 0.7301], ["Ga", 0.9676, 0.9682, 0.9293], ["O", 0.107, 0.5444, 0.8563], ["O", 0.694, 0.3662, 0.9663], ["O", 0.151, 0.3374, 0.965], ["O", 0.1496, 0.3299, 0.7832], ["O", 0.4139, 0.1495, 0.7843], ["O", 0.966, 0.1386, 0.8153], ["O", 0.4935, 0.0258, 0.6168], ["O", 0.1607, 0.0343, 0.9238], ["O", 0.9801, 0.4816, 0.614], ["O", 0.4603, 0.7822, 0.9239], ["O", 0.2532, 0.5284, 0.916], ["O", 0.5037, 0.3627, 0.8153], ["O", 0.7095, 0.3518, 0.6153], ["P", 0.5886, 0.694, 0.6389], ["P", 0.4299, 0.0991, 0.6377], ["O", 0.8372, 0.2109, 0.6168], ["O", 0.9763, 0.9809, 0.9666], ["O", 0.5165, 0.0042, 0.9678], ["O", 0.1695, 0.8293, 0.6146], ["O", 0.8812, 0.2106, 0.7714], ["P", 0.9876, 0.9001, 0.7664], ["Ga", 0.8359, 0.6916, 0.7178], ["Ga", 0.7938, 0.0469, 0.7475], ["O", 0.9834, 0.3768, 0.8142], ["O", 0.825, 0.4996, 0.9209], ["O", 0.4366, 0.467, 0.763], ["O", 0.6362, 0.5477, 0.7269], ["O", 0.8812, 0.8095, 0.9056], ["O", 0.9252, 0.7479, 0.7532], ["P", 0.826, 0.4995, 0.9514], ["O", 0.9402, 0.3132, 0.912], ["O", 0.3792, 0.0246, 0.924], ["O", 0.8757, 0.9499, 0.7648], ["O", 0.188, 0.8869, 0.9645], ["P", 0.5587, 0.2773, 0.7934], ["P", 0.5647, 0.5257, 0.8211], ["P", 0.9955, 0.2603, 0.7944], ["O", 0.7126, 0.7075, 0.6567], ["O", 0.1527, 0.3274, 0.6141], ["O", 0.0498, 0.8629, 0.6591], ["O", 0.5013, 0.5141, 0.964]]}, "structure_after_r2scan": {"lattice_angstrom": [[9.228, 5.328, 0.0], [-9.228, 5.328, 0.0], [0.0, 0.0, 47.14]], "sites_fractional": [["Si", 0.9968, 0.4981, 0.5791], ["Si", 0.1648, 0.8321, 0.5801], ["Si", 0.9995, 0.9975, 0.5819], ["Si", 0.1648, 0.33, 0.5795], ["Si", 0.3235, 0.6512, 0.583], ["Si", 0.3338, 0.1631, 0.5822], ["Si", 0.5089, 0.5101, 0.5823], ["Si", 0.6665, 0.8314, 0.5819], ["Si", 0.4975, 0.0021, 0.582], ["Si", 0.6734, 0.3375, 0.5807], ["Si", 0.8396, 0.6727, 0.5814], ["Si", 0.8335, 0.1702, 0.5813], ["C", 0.1661, 0.6641, 0.5685], ["C", 0.3329, 0.9989, 0.5676], ["C", 0.1683, 0.1652, 0.5687], ["C", 0.3354, 0.4967, 0.5679], ["C", 0.4942, 0.8289, 0.5713], ["C", 0.5024, 0.3358, 0.5707], ["C", 0.6706, 0.6703, 0.5672], ["C", 0.8313, 0.0014, 0.5692], ["C", 0.6655, 0.166, 0.568], ["C", 0.834, 0.5026, 0.5668], ["C", 0.0033, 0.8356, 0.5666], ["C", 0.9998, 0.3324, 0.5668], ["Si", 0.1667, 0.6661, 0.528], ["Si", 0.333, 0.9999, 0.5278], ["Si", 0.1672, 0.1658, 0.5283], ["Si", 0.3343, 0.4998, 0.528], ["Si", 0.4982, 0.832, 0.529], ["Si", 0.5005, 0.3342, 0.5288], ["Si", 0.6676, 0.6674, 0.5279], ["Si", 0.8327, 0.0001, 0.5285], ["Si", 0.6664, 0.1663, 0.528], ["Si", 0.8333, 0.5008, 0.5275], ["Si", 0.0005, 0.8338, 0.5276], ["Si", 0.9994, 0.3326, 0.5273], ["C", 0.1667, 0.5, 0.5147], ["C", 0.3333, 0.8333, 0.5147], ["C", 0.1667, 1.0, 0.5147], ["C", 0.3333, 0.3333, 0.5147], ["C", 0.5, 0.6667, 0.5147], ["C", 0.5, 0.1667, 0.5147], ["C", 0.6667, 0.5, 0.5147], ["C", 0.8333, 0.8333, 0.5147], ["C", 0.6667, 1.0, 0.5147], ["C", 0.8333, 0.3333, 0.5147], ["C", 0.0, 0.6667, 0.5147], ["C", 0.0, 0.1667, 0.5147], ["Si", 0.1667, 0.5, 0.4745], ["Si", 0.3333, 0.8333, 0.4745], ["Si", 0.1667, 1.0, 0.4745], ["Si", 0.3333, 0.3333, 0.4745], ["Si", 0.5, 0.6667, 0.4745], ["Si", 0.5, 0.1667, 0.4745], ["Si", 0.6667, 0.5, 0.4745], ["Si", 0.8333, 0.8333, 0.4745], ["Si", 0.6667, 1.0, 0.4745], ["Si", 0.8333, 0.3333, 0.4745], ["Si", 0.0, 0.6667, 0.4745], ["Si", 0.0, 0.1667, 0.4745], ["C", 0.1667, 0.6667, 0.4611], ["C", 0.3333, 0.0, 0.4611], ["C", 0.1667, 0.1667, 0.4611], ["C", 0.3333, 0.5, 0.4611], ["C", 0.5, 0.8333, 0.4611], ["C", 0.5, 0.3333, 0.4611], ["C", 0.6667, 0.6667, 0.4611], ["C", 0.8333, 0.0, 0.4611], ["C", 0.6667, 0.1667, 0.4611], ["C", 0.8333, 0.5, 0.4611], ["C", 0.0, 0.8333, 0.4611], ["C", 0.0, 0.3333, 0.4611], ["Si", 0.1667, 0.6667, 0.4211], ["Si", 0.3333, 0.0, 0.4211], ["Si", 0.1667, 0.1667, 0.4211], ["Si", 0.3333, 0.5, 0.4211], ["Si", 0.5, 0.8333, 0.4211], ["Si", 0.5, 0.3333, 0.4211], ["Si", 0.6667, 0.6667, 0.4211], ["Si", 0.8333, 0.0, 0.4211], ["Si", 0.6667, 0.1667, 0.4211], ["Si", 0.8333, 0.5, 0.4211], ["Si", 0.0, 0.8333, 0.4211], ["Si", 0.0, 0.3333, 0.4211], ["C", 1.0, 0.5, 0.4079], ["C", 0.1667, 0.8333, 0.4079], ["C", 0.0, 0.0, 0.4079], ["C", 0.1667, 0.3333, 0.4079], ["C", 0.3333, 0.6667, 0.4079], ["C", 0.3333, 0.1667, 0.4079], ["C", 0.5, 0.5, 0.4079], ["C", 0.6667, 0.8333, 0.4079], ["C", 0.5, 1.0, 0.4079], ["C", 0.6667, 0.3333, 0.4079], ["C", 0.8333, 0.6667, 0.4079], ["C", 0.8333, 0.1667, 0.4079], ["Si", 1.0, 0.5, 0.3677], ["Si", 0.1667, 0.8333, 0.3677], ["Si", 0.0, 0.0, 0.3677], ["Si", 0.1667, 0.3333, 0.3677], ["Si", 0.3333, 0.6667, 0.3677], ["Si", 0.3333, 0.1667, 0.3677], ["Si", 0.5, 0.5, 0.3677], ["Si", 0.6667, 0.8333, 0.3677], ["Si", 0.5, 1.0, 0.3677], ["Si", 0.6667, 0.3333, 0.3677], ["Si", 0.8333, 0.6667, 0.3677], ["Si", 0.8333, 0.1667, 0.3677], ["C", 0.1667, 0.6667, 0.3543], ["C", 0.3333, 0.0, 0.3543], ["C", 0.1667, 0.1667, 0.3543], ["C", 0.3333, 0.5, 0.3543], ["C", 0.5, 0.8333, 0.3543], ["C", 0.5, 0.3333, 0.3543], ["C", 0.6667, 0.6667, 0.3543], ["C", 0.8333, 0.0, 0.3543], ["C", 0.6667, 0.1667, 0.3543], ["C", 0.8333, 0.5, 0.3543], ["C", 0.0, 0.8333, 0.3543], ["C", 0.0, 0.3333, 0.3543], ["H", 0.1667, 0.6667, 0.3316], ["H", 0.3333, 0.0, 0.3316], ["H", 0.1667, 0.1667, 0.3316], ["H", 0.3333, 0.5, 0.3316], ["H", 0.5, 0.8333, 0.3316], ["H", 0.5, 0.3333, 0.3316], ["H", 0.6667, 0.6667, 0.3316], ["H", 0.8333, 0.0, 0.3316], ["H", 0.6667, 0.1667, 0.3316], ["H", 0.8333, 0.5, 0.3316], ["H", 0.0, 0.8333, 0.3316], ["H", 0.0, 0.3333, 0.3316], ["Si", 0.9952, 0.4981, 0.0019], ["Si", 0.1703, 0.8433, 0.9994], ["Si", 0.9939, 0.9974, 1.0], ["Si", 0.1637, 0.3325, 0.9994], ["Si", 0.3292, 0.6636, 0.9992], ["Si", 0.3327, 0.1643, 0.9999], ["Si", 0.4988, 0.5019, 0.9987], ["Si", 0.667, 0.8311, 0.9987], ["Si", 0.5035, 0.9989, 0.0008], ["Si", 0.6671, 0.3341, 0.0014], ["Si", 0.8342, 0.6636, 0.0014], ["Si", 0.8306, 0.1659, 0.0005], ["C", 0.1645, 0.6695, 0.0113], ["C", 0.3362, 0.0013, 0.0138], ["C", 0.1655, 0.1654, 0.0124], ["C", 0.3313, 0.4993, 0.0127], ["C", 0.4979, 0.8283, 0.0128], ["C", 0.4982, 0.3335, 0.012], ["C", 0.6678, 0.6655, 0.0129], ["C", 0.8294, 0.9987, 0.0135], ["C", 0.666, 0.1678, 0.014], ["C", 0.8323, 0.4989, 0.0152], ["C", 0.0, 0.8328, 0.013], ["C", 0.9992, 0.334, 0.0139], ["Si", 0.1665, 0.6676, 0.053], ["Si", 0.3337, 0.0002, 0.0535], ["Si", 0.1665, 0.1666, 0.0529], ["Si", 0.3332, 0.5, 0.0529], ["Si", 0.4997, 0.8318, 0.053], ["Si", 0.4993, 0.3332, 0.053], ["Si", 0.6668, 0.6667, 0.0531], ["Si", 0.8321, 0.9994, 0.0532], ["Si", 0.6666, 0.1669, 0.0537], ["Si", 0.8331, 0.4995, 0.0544], ["Si", 0.0001, 0.8332, 0.0533], ["Si", 0.9999, 0.3333, 0.0536], ["C", 0.1667, 0.5, 0.0667], ["C", 0.3333, 0.8333, 0.0667], ["C", 0.1667, 1.0, 0.0667], ["C", 0.3333, 0.3333, 0.0667], ["C", 0.5, 0.6667, 0.0667], ["C", 0.5, 0.1667, 0.0667], ["C", 0.6667, 0.5, 0.0667], ["C", 0.8333, 0.8333, 0.0667], ["C", 0.6667, 1.0, 0.0667], ["C", 0.8333, 0.3333, 0.0667], ["C", 0.0, 0.6667, 0.0667], ["C", 0.0, 0.1667, 0.0667], ["Si", 0.1667, 0.5, 0.1068], ["Si", 0.3333, 0.8333, 0.1068], ["Si", 0.1667, 1.0, 0.1068], ["Si", 0.3333, 0.3333, 0.1068], ["Si", 0.5, 0.6667, 0.1068], ["Si", 0.5, 0.1667, 0.1068], ["Si", 0.6667, 0.5, 0.1068], ["Si", 0.8333, 0.8333, 0.1068], ["Si", 0.6667, 1.0, 0.1068], ["Si", 0.8333, 0.3333, 0.1068], ["Si", 0.0, 0.6667, 0.1068], ["Si", 0.0, 0.1667, 0.1068], ["C", 0.1667, 0.6667, 0.1202], ["C", 0.3333, 0.0, 0.1202], ["C", 0.1667, 0.1667, 0.1202], ["C", 0.3333, 0.5, 0.1202], ["C", 0.5, 0.8333, 0.1202], ["C", 0.5, 0.3333, 0.1202], ["C", 0.6667, 0.6667, 0.1202], ["C", 0.8333, 0.0, 0.1202], ["C", 0.6667, 0.1667, 0.1202], ["C", 0.8333, 0.5, 0.1202], ["C", 0.0, 0.8333, 0.1202], ["C", 0.0, 0.3333, 0.1202], ["Si", 0.1667, 0.6667, 0.1602], ["Si", 0.3333, 0.0, 0.1602], ["Si", 0.1667, 0.1667, 0.1602], ["Si", 0.3333, 0.5, 0.1602], ["Si", 0.5, 0.8333, 0.1602], ["Si", 0.5, 0.3333, 0.1602], ["Si", 0.6667, 0.6667, 0.1602], ["Si", 0.8333, 0.0, 0.1602], ["Si", 0.6667, 0.1667, 0.1602], ["Si", 0.8333, 0.5, 0.1602], ["Si", 0.0, 0.8333, 0.1602], ["Si", 0.0, 0.3333, 0.1602], ["C", 1.0, 0.5, 0.1735], ["C", 0.1667, 0.8333, 0.1735], ["C", 0.0, 0.0, 0.1735], ["C", 0.1667, 0.3333, 0.1735], ["C", 0.3333, 0.6667, 0.1735], ["C", 0.3333, 0.1667, 0.1735], ["C", 0.5, 0.5, 0.1735], ["C", 0.6667, 0.8333, 0.1735], ["C", 0.5, 1.0, 0.1735], ["C", 0.6667, 0.3333, 0.1735], ["C", 0.8333, 0.6667, 0.1735], ["C", 0.8333, 0.1667, 0.1735], ["Si", 1.0, 0.5, 0.2136], ["Si", 0.1667, 0.8333, 0.2136], ["Si", 0.0, 0.0, 0.2136], ["Si", 0.1667, 0.3333, 0.2136], ["Si", 0.3333, 0.6667, 0.2136], ["Si", 0.3333, 0.1667, 0.2136], ["Si", 0.5, 0.5, 0.2136], ["Si", 0.6667, 0.8333, 0.2136], ["Si", 0.5, 1.0, 0.2136], ["Si", 0.6667, 0.3333, 0.2136], ["Si", 0.8333, 0.6667, 0.2136], ["Si", 0.8333, 0.1667, 0.2136], ["C", 0.1667, 0.6667, 0.227], ["C", 0.3333, 0.0, 0.227], ["C", 0.1667, 0.1667, 0.227], ["C", 0.3333, 0.5, 0.227], ["C", 0.5, 0.8333, 0.227], ["C", 0.5, 0.3333, 0.227], ["C", 0.6667, 0.6667, 0.227], ["C", 0.8333, 0.0, 0.227], ["C", 0.6667, 0.1667, 0.227], ["C", 0.8333, 0.5, 0.227], ["C", 0.0, 0.8333, 0.227], ["C", 0.0, 0.3333, 0.227], ["H", 0.1667, 0.6667, 0.2497], ["H", 0.3333, 0.0, 0.2497], ["H", 0.1667, 0.1667, 0.2497], ["H", 0.3333, 0.5, 0.2497], ["H", 0.5, 0.8333, 0.2497], ["H", 0.5, 0.3333, 0.2497], ["H", 0.6667, 0.6667, 0.2497], ["H", 0.8333, 0.0, 0.2497], ["H", 0.6667, 0.1667, 0.2497], ["H", 0.8333, 0.5, 0.2497], ["H", 0.0, 0.8333, 0.2497], ["H", 0.0, 0.3333, 0.2497], ["O", 0.4678, 0.6826, 0.6547], ["O", 0.8626, 0.3679, 0.6598], ["O", 0.4319, 0.6229, 0.8699], ["P", 0.5011, 0.9173, 0.7237], ["O", 0.246, 0.5792, 0.8103], ["P", 0.2659, 0.0169, 0.9436], ["O", 0.9255, 0.8791, 0.7092], ["O", 0.1807, 0.2952, 0.8688], ["Ga", 0.5261, 0.9788, 0.9304], ["O", 0.1392, 0.5639, 0.7129], ["O", 0.9068, 0.7117, 0.8586], ["O", 0.8476, 0.1446, 0.869], ["Ga", 0.9905, 0.3168, 0.9485], ["O", 0.8332, 0.1763, 0.9665], ["Ga", 0.8904, 0.8453, 0.641], ["O", 0.965, 0.4834, 0.9652], ["Ga", 0.0148, 0.1537, 0.8547], ["O", 0.726, 0.5971, 0.812], ["P", 0.1023, 0.523, 0.8246], ["O", 0.133, 0.4363, 0.6614], ["P", 0.1649, 0.8268, 0.6476], ["O", 0.4126, 0.7445, 0.7145], ["O", 0.5827, 0.5916, 0.9079], ["O", 0.2824, 0.5903, 0.6173], ["O", 0.8573, 0.688, 0.6147], ["O", 0.3112, 0.6467, 0.964], ["O", 0.1476, 0.9981, 0.7561], ["P", 0.5429, 0.408, 0.7467], ["O", 0.6844, 0.2359, 0.8082], ["O", 0.528, 0.5491, 0.6165], ["O", 0.7088, 0.7728, 0.8689], ["O", 0.9746, 0.9696, 0.8663], ["O", 0.8426, 0.6366, 0.9661], ["P", 0.8782, 0.8155, 0.8754], ["Ga", 0.2167, 0.3329, 0.6855], ["Ga", 0.9229, 0.6936, 0.8199], ["O", 0.4673, 0.5462, 0.8152], ["O", 0.5695, 0.0035, 0.6984], ["O", 0.6693, 0.8216, 0.9641], ["Ga", 0.5598, 0.6665, 0.9416], ["O", 0.886, 0.9893, 0.6655], ["O", 0.8831, 0.0896, 0.7143], ["O", 0.0211, 0.8592, 0.8], ["O", 0.529, 0.2112, 0.6566], ["O", 0.3266, 0.3956, 0.6518], ["P", 0.9485, 0.0194, 0.6951], ["P", 0.2926, 0.6657, 0.9308], ["O", 0.3146, 0.9629, 0.6556], ["Ga", 0.0229, 0.5406, 0.681], ["O", 0.1979, 0.7221, 0.9233], ["P", 0.8436, 0.3469, 0.6288], ["O", 0.6717, 0.1013, 0.9077], ["O", 0.6349, 0.3701, 0.7693], ["Ga", 0.2324, 0.4769, 0.8776], ["Ga", 0.3444, 0.0774, 0.7504], ["O", 0.1617, 0.6938, 0.6587], ["O", 0.3149, 0.4736, 0.7116], ["P", 0.2856, 0.592, 0.7237], ["O", 0.3791, 0.9363, 0.7379], ["O", 0.8946, 0.5844, 0.6937], ["Ga", 0.3283, 0.4983, 0.7845], ["P", 0.2355, 0.4518, 0.6367], ["O", 0.3341, 0.1501, 0.9645], ["P", 0.5691, 0.6231, 0.877], ["O", 0.5826, 0.5081, 0.858], ["P", 0.8288, 0.1441, 0.9009], ["O", 0.6078, 0.9278, 0.7479], ["O", 0.997, 0.9936, 0.6153], ["O", 0.2886, 0.5905, 0.7558], ["O", 0.8609, 0.0359, 0.916], ["O", 0.1161, 0.1413, 0.6935], ["O", 0.0181, 0.5957, 0.8156], ["O", 0.6647, 0.8204, 0.6169], ["O", 0.34, 0.1424, 0.6171], ["O", 0.4406, 0.2608, 0.7323], ["Ga", 0.9669, 0.9588, 0.9295], ["O", 0.118, 0.5288, 0.857], ["O", 0.6926, 0.3631, 0.9663], ["O", 0.1496, 0.335, 0.9652], ["O", 0.1668, 0.311, 0.7849], ["O", 0.4286, 0.1303, 0.786], ["O", 0.9814, 0.1201, 0.8168], ["O", 0.4936, 0.0255, 0.6168], ["O", 0.1604, 0.0288, 0.9238], ["O", 0.9789, 0.4774, 0.6141], ["O", 0.463, 0.7747, 0.9241], ["O", 0.2563, 0.5202, 0.917], ["O", 0.5198, 0.3403, 0.8178], ["O", 0.7092, 0.347, 0.6154], ["P", 0.5867, 0.6841, 0.639], ["P", 0.4303, 0.0979, 0.6378], ["O", 0.8362, 0.2056, 0.6165], ["O", 0.9789, 0.982, 0.9666], ["O", 0.5173, 0.9995, 0.9675], ["O", 0.1719, 0.8261, 0.6146], ["O", 0.8994, 0.1936, 0.7727], ["P", 0.0005, 0.8818, 0.7681], ["Ga", 0.8527, 0.6778, 0.7187], ["Ga", 0.8066, 0.0283, 0.7495], ["O", 0.9991, 0.3579, 0.8154], ["O", 0.8257, 0.4925, 0.9209], ["O", 0.4564, 0.4572, 0.7641], ["O", 0.6546, 0.5271, 0.7282], ["O", 0.8843, 0.7945, 0.9073], ["O", 0.9413, 0.7321, 0.754], ["P", 0.8253, 0.495, 0.9515], ["O", 0.9404, 0.2984, 0.9117], ["O", 0.3795, 0.0191, 0.9241], ["O", 0.8866, 0.9288, 0.7665], ["O", 0.1878, 0.8816, 0.9643], ["P", 0.5735, 0.2575, 0.7951], ["P", 0.5751, 0.5023, 0.8235], ["P", 0.0124, 0.2421, 0.7958], ["O", 0.7119, 0.698, 0.6564], ["O", 0.1514, 0.329, 0.6143], ["O", 0.0495, 0.8521, 0.659], ["O", 0.4996, 0.5107, 0.9644]]}, "definitions": "The barrier for holes is the channel's valence edge less the insulator's, and that for electrons is the insulator's conduction edge less the channel's. By our own rule, the glass's valence edge passes over one filled level for every 20 anions, which in oxides usually puts it 0.2 to 0.7 eV under the highest, and with nitrogen can put it further. Its conduction edge passes over up to as many empty levels that are spread over fewer than ten atoms.", "run_times": ["r²SCAN and HSE06 on the channel's crystal (8 atoms): 8 s on 16 vCPUs (Intel Xeon).", "melt, quench and vibrations of the glass with PET-MAD, 6 runs (118 atoms): 2,053 to 2,282 s each on 4 vCPUs (AMD EPYC).", "r²SCAN relaxation of the glass in the DFT code, 6 runs (118 atoms): 238 to 796 s each on 16 vCPUs (AMD EPYC, Intel Xeon).", "levels of the glass in the DFT code, once with HSE06 and twice with dielectric-dependent PBE0, 6 runs (118 atoms): 282 to 841 s each on 16 vCPUs (AMD EPYC, Intel Xeon).", "melt and quench of the insulator on the channel with PET-MAD, 10 runs (285 atoms): 935 to 1,961 s each on 16 vCPUs (AMD EPYC).", "r²SCAN relaxation of the stack in the DFT code, 10 runs (381 atoms): 214 to 496 s each on 16 vCPUs (AMD EPYC, Intel Xeon)."]}